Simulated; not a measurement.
{"formula": "NdZn2", "space_group": "Imma", "property": "optical response and colour of a metal", "method": {"name": "r²SCAN", "program": "our DFT code", "known_error": "In our tests on 21 metals, its reflectance near 633 nm missed the measured one by 4 percentage points in the median, but by 19 to 28 in copper, TiN and AuAl₂, and in an earlier test by 38 in VN."}, "notes": ["The spectrum is that of independent particles, without local fields or spin–orbit coupling. The free electrons' damping isn't calculated, but taken as 0.1 eV. The transitions between bands are smeared by 0.1 eV, and their lifetimes, which would smooth peaks and dips, are left out.", "A reflectance is a flat surface's at normal incidence, and the colour is that of its mirror reflection in daylight. They and ε are means over polarisations. The film is free-standing and has that mean ε, and the sunlight is AM1.5G. The sphere is far smaller than the wavelength, and a value for a range is a mean over photon energy.", "The 4f electrons of Nd are held in the core, so every transition from or to them is missing.", "The lowest plasmon is taken as the first energy at which ε₁ rises through zero with an ε₂ under 2, or under 5 if that zero is sharp. The strongest peak of energy loss can lie far higher. Over 8 eV ε₁ often grazes zero, so the plasmon can be many eV wide, and another zero could have counted. Its energy hasn't been tested against measurement.", "The remaining notes are on the crystal's structure and ground state.", "Nd is calculated as trivalent, with its 4f electrons held in the core, so their moment and levels are left out. Its PAW file is pslibrary's, regenerated with an added f projector that was set by agreement with VASP."], "caution": "The crystal's structure or ground state is in some doubt; see the notes after the results.", "values": {"unscreened_plasma_energy_of_free_electrons_eV": 3.84, "least_unscreened_plasma_energy_over_polarisations_eV": 3.56, "polarisation_of_plasmon_and_onset": "along a", "lowest_plasmon_eV": 12.61, "interband_onset_eV": null, "reflectance_percent": {"450 nm": 47, "550 nm": 53, "633 nm": 57, "650 nm": 57}, "permittivity_at_633_nm": {"ε1": -4.9, "ε2": 18}, "interband_ε2": {"0.5 eV": 46, "0.75 eV": 49, "1 eV": 38, "1.25 eV": 31, "1.5 eV": 22, "2 eV": 17, "3 eV": 11, "5 eV": 7.3}, "plasmonic_quality_−ε1/ε2_at_633_nm": 0.27, "colour_CIELAB": {"L*": 78, "a*": 3, "b*": 7, "C*": 8}, "sunlight_absorbed_by_an_opaque_piece_percent": 40, "daylight_through_a_10_nm_film_percent": 31, "width_of_hyperbolic_range_eV": 0.0, "absorption_of_a_small_sphere_in_water_um2_per_um3": {"400 to 700 nm": 20, "700 to 1350 nm": 5.6}, "mean_interband_ε2_from_800_to_2500_nm": 37}, "structure": {"cell": {"a": 4.572, "b": 7.437, "c": 7.453}, "sites": [["Nd", "4e", 0, 0.25, 0.0383], ["Zn", "8h", 0, 0.0561, 0.665]], "relaxed_in": "r²SCAN", "starting_structure": "a measured one from the Crystallography Open Database"}, "ground_state": {"method": "r²SCAN", "program": "our DFT code", "energy_above_hull_meV_per_atom": 0, "magnetic_order_without_4f_moments": "none"}, "notes_on_the_results": {"notes": ["The free electrons' plasma energy is 3.84 eV (4.0 along a, 3.6 along b and 3.9 along c). The plasmon is given for light polarised along a, where the crystal conducts best. That polarisation's ε₁ first rises through zero at 2.29 eV, but with an ε₂ of 9.2 that is too damped to count as a plasmon. The lowest zero that is sharp, or has little loss, is the plasmon at 12.61 eV.", "For light polarised along a, the ε₂ of the transitions between bands is already over 1 at 0.3 eV, the lowest energy that is looked at, so no onset is given. A clear window, in which it stays under 1 just above the plasmon, is looked for only where the plasmon lies under 5 eV.", "At 633 nm, by axis, ε is −1.7 + 12i along a, −8.6 + 15i along b and −4.4 + 26i along c. Depending on the polarisation, it reflects 48% along a, 63% along b and 61% along c, a contrast of 14 points by the unrounded values.", "The absorption of a small sphere of it in water has no strong, clear peak between 0.5 and 5 eV, but rises to 74 μm² per μm³ by 5 eV. The sphere's plasmon needs ε₁ near −3.5 and a small ε₂.", "From 2.29 eV to 3.93 eV, ε₁ is negative for one polarisation and positive for another. But to count as hyperbolic it has to be larger in size than ε₂ in both, and no such range is 0.05 eV wide. Within that stretch it comes nearest at 2.83 eV, where ε is 4.1 + 10i along a, −2.2 + 12i along b and −3.7 + 9.2i along c.", "The remaining notes are on the crystal's structure and ground state.", "Learned potentials relaxed some other structures of this formula and put them higher, and DFT didn't calculate them, so one may still be lower."]}, "run_times": {"this_property": ["Our DFT code, r²SCAN single point with independent-particle optics (6 atoms, 500 k-points, 47 empty bands): 7.3 min on 4 vCPUs (AMD EPYC)."]}}